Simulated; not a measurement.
{"formula": "SrWO4", "space_group": "Cmc2_1", "property": "orbital make-up of the electronic states", "method": {"name": "r²SCAN, with Löwdin's projections of the states", "program": "our DFT code", "known_error": "In our tests on 61 crystals, our DFT code and VASP agreed within 0.05 eV on a centre and 1 point on a share nine times in ten, but another choice of orbitals often changes a share by 10 to 60% of itself, and typically moves a centre by 0.1 eV, or by 0.3 for an early metal's d and 0.7 for a metal's p."}, "notes": ["Our DFT code projects the states on free atoms' orbitals, made orthogonal by Löwdin's method, and our own script averages over energy, so counts and shares are approximate.", "A shell's centre is the mean energy of the middle 80% of its filled states, over all its element's atoms, and its marks are the means around their 10% and 90% points. Its count includes its share of the bonds, so a formally empty shell has one too.", "What a shell has below the lowest energy that is counted, as in the 2s bands of N, O and F, is left out, so its count can be short.", "Energies are from the valence-band top, and states are counted down to −12 eV. A shell may have gaps between its marks, so its centre is a mean and needn't be a level. Weight in a distant band can pull a mark far out, and the centre too.", "The shares of the highest filled and the lowest empty state are means over any states that are degenerate with them. Those within 0.3 eV can differ, since a flatter band nearby can outweigh that state.", "The rest of the states lies in shells that aren't named, such as most elements' outer s, or in no orbital, as between the atoms. Most metals' empty p shells aren't projected on, so their neighbours' counts and shares take in part of that weight.", "The empty d shell of Sr is projected on for the shares, and not for the counts.", "The d shell of Sr is wide enough to take in part of the neighbours' states, so its weight in the filled states can be too high.", "These states are calculated without spin–orbit coupling, which would split W 5d.", "The remaining notes are on the crystal's structure and ground state.", "The gap in r²SCAN is typically 20 to 30% too narrow, by our tests."], "values": {"filled_shells": {"W 5d": {"electrons_per_atom": 3.1, "centre_eV": -4.22, "lower_mark_eV": -5.5, "upper_mark_eV": -2.7}, "O 2p": {"electrons_per_atom": 4.9, "centre_eV": -2.28, "lower_mark_eV": -4.8, "upper_mark_eV": -0.4}}, "shares_within_0.3_eV_of_the_valence_band_top_percent": {"O 2p": 97, "Sr 4d": 1, "the rest": 2}, "shares_within_0.3_eV_of_the_conduction_band_bottom_percent": {"W 5d": 70, "O 2p": 25, "Sr 4d": 3, "the rest": 2}, "shares_of_the_highest_filled_state_percent": {"O 2p": 98, "Sr 4d": 1, "the rest": 1}, "shares_of_the_lowest_empty_state_percent": {"W 5d": 73, "O 2p": 24, "Sr 4d": 3, "the rest": 1}}, "structure": {"cell": {"a": 3.872, "b": 14.519, "c": 5.753}, "sites": [["Sr", "4a", 0, 0.1593, 0], ["W", "4a", 0, 0.4103, 0.0429], ["O", "4a", 0, 0.0807, 0.5721], ["O", "4a", 0, 0.3069, 0.2346], ["O", "4a", 0, 0.343, 0.7848], ["O", "4a", 0, 0.4747, 0.3837]], "relaxed_in": "r²SCAN", "starting_structure": "a calculated one from the Alexandria database"}, "ground_state": {"method": "r²SCAN", "program": "our DFT code", "energy_above_hull_meV_per_atom": 99, "magnetic_order": "none"}, "notes_on_the_results": {"notes": ["The remaining notes are on the crystal's structure and ground state.", "The crystal lies 99 meV per atom above another structure of this formula, one from the Materials Project in space group I4_1/a."]}, "run_times": {"this_property": ["Our DFT code, r²SCAN single point with density of states, 2 runs (12 atoms, 245 k-points, 2,250-point k-mesh for the density of states): 41 to 53 s each on 16 vCPUs (AMD EPYC).", "Of these, the runs added for the analysis of the shells (methods run: r²SCAN) used 14 vCPU-minutes.", "Of these, the runs added for the analysis of the band edges (methods run: r²SCAN) used 11 vCPU-minutes.", "A calculation may also rest on runs that weren't added for it."]}}